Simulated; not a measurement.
{"formula": "Cs2PdSe8", "space_group": "I4_1/acd", "property": "the gap in a hybrid that is tuned to an exact condition in this crystal", "method": {"name": "an optimally tuned hybrid, starting from the crystal as relaxed in r²SCAN+rVV10", "program": "Our DFT code; Quantum ESPRESSO 7.5 and the patched development version 8.0dev_s227 for the tuning; Wannier90 4.0.3", "run_in": "an optimally tuned hybrid with r²SCAN's spin–orbit coupling", "in_general": "It is a PBE-based variant of Wing et al.'s hybrid (arXiv:2012.03278). Exact exchange has a share 1/ε∞ at long range. At short range it is tuned until removing an electron from a valence Wannier function costs its level's depth. Elements beyond Ni bring spin–orbit coupling. On 16 simple solids' measured cells, ours missed measured gaps by 0.13 eV on average, 0.4 at worst, allowing for omitted zero-point motion. Quantum ESPRESSO gives the energies, Wannier90 the function, pydefect the images' term and our DFT code the bands. Our own scripts find the share and the function's level and spread, and take spin–orbit coupling and off-mesh edges from a simpler hybrid.", "caveats": ["With r²SCAN's permittivity in place of a hybrid's, this version's gaps lay 0.1 eV under the published method's on average in 16 solids, and 0.3 eV under at most."]}, "notes": ["The crystal as relaxed in r²SCAN+rVV10 was calculated, with no atom moved, in a hybrid based on PBE whose share of exact exchange changes smoothly with the distance between electrons, from one value to another, and is half-way at 1.3 Å. That distance, set by a range parameter of 0.2 per bohr, is held fixed. Quantum ESPRESSO and Wannier90 tuned the share, and our DFT code gave the bands."], "caution": "Some of these results are doubtful; see the notes after them.", "structure": {"origin_choice": 2, "cell": {"a": 15.015, "c": 12.819}, "sites": [["Cs", "16f", 0.1164, 0.3664, 0.125], ["Pd", "8a", 0, 0.25, 0.375], ["Se", "32g", 0.0295, 0.0902, 0.8856], ["Se", "32g", 0.0953, 0.0031, 0.343]], "relaxed_in": "r²SCAN+rVV10", "starting_structure": "a calculated one from the Materials Project"}, "values": {"band_gap_by_the_optimally_tuned_hybrid_in_eV": 2.47, "excess_of_the_least_direct_gap_over_the_band_gap_by_the_optimally_tuned_hybrid_in_eV": null, "tuned_share_of_exact_exchange_at_short_range_in_%": 28.5, "spread_of_the_Wannier_function_that_it's_tuned_on_in_Å²": 3.0}, "notes_on_the_results": {"notes": ["At long range the share is 16.5%, the inverse of the electronic permittivity, which by perturbation theory in r²SCAN is 6.08, the mean of the principal values 5.21, 6.51 and 6.51.", "The share at short range was tuned on a Wannier function of the topmost isolated valence bands (22 per formula unit). Of the functions nearest to Se, which make up 89% of the levels near the valence top, it had the highest mean level in a first trial. Its centre is at Se, and its spread is 3.00 Å².", "In exact theory, taking an electron out of the highest filled level costs just that level's depth. A solid's bands are too spread out to show whether a hybrid obeys this, so it is asked of the function. In a cell of 44 atoms, with 0.30 eV added for the hole's periodic images, taking the electron out cost 0.03 eV more than the depth at a share of 27%, and 0.05 eV less than the depth at a share of 31%. A straight line through those gives the tuned share, 28.5%. An error of a tenth in the images' term would move that by 1.7 points.", "Band gap in the tuned hybrid, with r²SCAN's change from spin–orbit coupling: 2.47 eV. Without the coupling the band gap is 2.47 eV, direct, at a point near k = (1, 0, 0.07). Here k is in the reciprocal axes of the conventional cell.", "The hybrid's own run with the coupling didn't finish, so the change that the coupling makes is r²SCAN's. Where that change is large, the gap may be up to 0.2 eV too wide. Whether it is direct with the coupling isn't known."], "on_the_method": {"caveats": ["The hybrid's own run with the coupling didn't finish, so the change that the coupling makes is r²SCAN's. Where that change is large, the gap may be up to 0.2 eV too wide."]}}, "run_times": {"this_calculation": ["Our DFT code, r²SCAN DFPT permittivity and Born charges with their ground state (44 atoms, 3×3×3 k-mesh, further k-points of its own for the field's response): 9.3 min on 16 vCPUs (Intel Xeon).", "pydefect, image-charge correction: 2 s on 4 vCPUs (AMD EPYC).", "Our DFT code, PBE-based global hybrid single point with band energies (44 atoms, 4 k-points, bands at 1 k-point): 7.9 min on 32 vCPUs (Intel Xeon).", "Our DFT code, range-separated hybrid single point (44 atoms, 4 k-points): 11 min on 32 vCPUs (Intel Xeon).", "Our DFT code, r²SCAN+SOC single point with band energies (44 atoms, 4 k-points, with a search for the band edges over many further k-points): 1.8 min on 16 vCPUs (Intel Xeon).", "Our DFT code, check of an input that wasn't run, unfinished: 16 s on 32 vCPUs (AMD EPYC).", "Our DFT code, r²SCAN single point (44 atoms, 2×2×2 k-mesh): 28 s on 4 vCPUs (AMD EPYC).", "Our DFT code, r²SCAN single point (44 atoms, 3×3×3 k-mesh): 36 s on 16 vCPUs (Intel Xeon).", "Our DFT code, r²SCAN single point with band energies, 3 runs (44 atoms, 2×2×2 k-mesh): from 25 s (bands at 11 k-points) to 1.8 min (bands at 20 k-points) on 16 vCPUs, summing to 3.0 min."]}}